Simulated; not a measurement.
{"material": "amorphous Ge₃₅Te₃₄Se₃₁", "family": "selector and phase-change alloys", "design": {"base": "Ge", "second": "Se", "second_percent": 31, "third": "Te", "third_percent": 34, "fourth": null, "fourth_percent": 0}, "nominal_atomic_percent": {"Ge": 35.0, "Se": 31.0, "Te": 34.0}, "method": "One cell of this glass, which learned potentials quenched from the melt and DFT then relaxed. One cell's values scatter about the glass's. The melts were cooled under a load, which was chosen to bring six trial glasses near their measured densities. So fast a quench leaves more disorder than a real glass has, and the composition may really crystallise or unmix. VASP then calculated the cells in r²SCAN+rVV10 at one k-point, without spin. A cell counts as relaxed if no force is over 0.15 eV/Å. A learned potential proposes how the ions follow a strain or a field, and directions in which it slides are pinned. That can leave one cell's modulus a fifth too high. The moduli are Voigt's averages, an upper bound. Neighbours are counted within 0.4 Å of the sum of their covalent radii but not across four-membered rings, and their means are over the atoms. The mean bond length averages each kind of bond's median. The formation energy is from the elements' crystals and molecules, whose runs had their own cutoff and k-meshes, with no correction. The electrons' responses are plain r²SCAN's. The spectrum is of independent electrons on a finer mesh, with the empty bands raised by HSE06's shift. Tauc's line is fitted where α is 100,000 to 400,000 per cm. The index is at 1550 nm, from that spectrum alone. The index leaves out the defects' absorption, below the Tauc gap or under 0.25 eV in r²SCAN. A nearly gapless cell's index can be a fifth from the others'.", "check_against_measurements": {"summary": "Against measurements on chalcogenide films and glasses, this method's mean error, and its root-mean-square error in a change, were: density 3% low and 4% (32 cases, and 1 with no value); Young's modulus 14% low and 20% (32 cases); index 7% high and 11% (18 cases); dielectric constant κ 4% high and 24% (8 cases, and 2 with no value); Tauc gap 22% low and 29% (27 cases). Over amorphous materials of all sorts, they were 1% high and 2% for 50 bond lengths, and 1% high and 13% for 53 coordination numbers. Between like materials the Tauc gap did no better than predicting no change. There were too few cases to judge dielectric constant κ. No formation energy or thermal conductivity was compared.", "properties": {"density": {"bar": "met", "least_change_taken_as_resolved": "10%"}, "Young's modulus": {"bar": "missed, with an error in a change of 20%, against a bar of 13% and 44% for predicting no change", "least_change_taken_as_resolved": "22%"}, "refractive index": {"bar": "missed, with an error in a change of 11%, against a bar of 3.5% and 22% for predicting no change", "least_change_taken_as_resolved": "13%"}, "mean bond length": {"bar": "missed, with an error in a change of 2.7% among films, against a bar of 2% and 22% for predicting no change", "least_change_taken_as_resolved": "4%"}, "mean coordination number": {"bar": "missed, with an error in a change of 13% (15% among films), against a bar of 10% and 69% for predicting no change", "least_change_taken_as_resolved": "17%"}}, "failed": {"Tauc gap, between like materials": "an error in a change of 29%, against a bar of 9% and 24% for predicting no change"}}, "atoms_in_the_cell": {"Ge": 35, "Se": 31, "Te": 34}, "density_g_per_cm3": 5.002, "youngs_modulus_gpa": 18.867, "mean_coordination": 2.76, "mean_bond_length_angstrom": 2.548, "formation_energy_ev_per_atom": -0.059, "static_dielectric_constant": 21.044, "refractive_index": 3.887, "tauc_gap_ev": 0.639, "bulk_modulus_gpa": 17.566, "shear_modulus_gpa": 7.141, "electronic_dielectric_constant": 12.012, "hse06_gap_between_levels_at_gamma_ev": 0.771, "failures": [], "structure_from_the_learned_potential": {"cubic_cell_side_angstrom": 14.467, "positions_angstrom": {"Ge": [[8.941, 12.078, 1.339], [8.411, 4.551, 1.795], [5.502, 14.203, 2.195], [4.894, 3.686, 2.921], [0.154, 11.658, 12.193], [11.697, 4.275, 10.08], [1.935, 6.025, 5.424], [2.206, 6.219, 10.966], [9.604, 1.981, 9.279], [5.282, 4.222, 9.966], [3.092, 3.8, 11.381], [3.946, 7.686, 7.923], [8.107, 11.904, 9.845], [5.589, 1.959, 13.812], [14.393, 8.465, 2.865], [6.443, 0.837, 10.27], [6.692, 10.371, 12.318], [13.79, 4.362, 11.79], [12.007, 0.514, 7.328], [12.711, 1.588, 4.153], [7.529, 10.095, 3.732], [3.058, 0.979, 6.769], [4.617, 12.218, 3.45], [9.963, 9.291, 11.41], [5.986, 6.159, 5.444], [13.387, 11.521, 1.208], [8.85, 9.651, 0.635], [10.726, 5.869, 6.032], [12.282, 1.638, 0.69], [9.943, 4.071, 3.669], [11.532, 7.695, 8.64], [2.144, 11.522, 3.311], [11.412, 10.81, 10.027], [3.345, 9.861, 10.871], [0.373, 13.338, 5.737]], "Se": [[14.141, 10.09, 13.899], [10.744, 7.117, 10.815], [12.97, 2.538, 6.263], [5.606, 10.398, 2.285], [10.028, 12.02, 8.506], [6.834, 9.501, 5.835], [1.819, 0.49, 4.778], [1.107, 10.42, 10.382], [9.305, 4.336, 9.461], [4.789, 3.997, 5.392], [3.74, 7.822, 11.985], [8.693, 12.195, 3.683], [10.745, 9.3, 13.697], [4.33, 9.937, 8.661], [3.792, 7.762, 5.522], [6.336, 13.214, 9.027], [10.553, 1.814, 3.106], [11.762, 5.592, 3.906], [12.615, 10.069, 2.89], [8.98, 4.27, 5.839], [12.954, 9.581, 8.734], [7.939, 2.36, 1.025], [1.838, 6.92, 8.646], [14.439, 6.698, 11.75], [6.33, 2.536, 8.597], [9.053, 8.534, 2.727], [8.495, 12.013, 12.215], [11.973, 1.844, 9.725], [0.103, 13.722, 8.066], [0.69, 12.956, 2.039], [1.28, 11.174, 5.504]], "Te": [[4.232, 1.021, 11.568], [9.821, 5.861, 0.063], [1.699, 13.562, 13.01], [2.359, 9.189, 2.229], [6.994, 13.46, 0.173], [2.394, 5.014, 2.909], [1.168, 3.332, 13.711], [11.43, 3.785, 13.486], [3.637, 1.116, 1.083], [12.728, 5.5, 7.78], [13.594, 6.712, 1.076], [14.28, 2.382, 2.273], [1.014, 2.837, 9.79], [5.545, 0.602, 5.986], [12.528, 12.816, 11.176], [7.029, 4.698, 11.906], [4.468, 11.722, 12.264], [14.267, 7.682, 5.305], [6.075, 6.267, 8.418], [9.313, 0.802, 7.026], [8.721, 0.925, 11.477], [14.094, 1.011, 12.875], [5.554, 12.245, 5.869], [9.764, 8.149, 6.783], [7.482, 9.303, 10.014], [12.445, 13.483, 4.711], [6.355, 5.992, 2.405], [6.811, 8.457, 14.022], [2.651, 13.584, 8.53], [6.953, 1.534, 3.479], [11.29, 13.106, 0.616], [2.517, 3.458, 7.528], [1.744, 6.199, 0.429], [4.855, 4.591, 13.638]]}}, "structure_relaxed_by_dft": {"cubic_cell_side_angstrom": 14.576, "positions_angstrom": {"Ge": [[9.11, 12.157, 1.385], [8.397, 4.578, 1.763], [5.535, 14.251, 2.155], [4.89, 3.664, 2.962], [0.138, 11.889, 12.278], [11.877, 4.343, 10.019], [1.756, 6.07, 5.661], [1.974, 6.504, 11.244], [9.836, 1.989, 9.273], [5.065, 3.634, 10.112], [2.838, 4.209, 11.743], [3.942, 7.665, 8.153], [8.256, 11.918, 9.823], [5.717, 1.834, 13.727], [14.451, 8.558, 2.92], [6.722, 0.711, 10.127], [6.786, 10.52, 12.419], [13.646, 4.498, 11.939], [12.236, 0.619, 7.282], [12.774, 1.668, 4.094], [7.576, 10.108, 3.718], [3.165, 0.903, 6.878], [4.632, 12.272, 3.427], [10.044, 9.329, 11.437], [5.887, 6.212, 5.645], [13.548, 11.622, 1.19], [8.977, 9.755, 0.622], [10.739, 5.915, 6.073], [12.378, 1.653, 0.524], [9.941, 4.15, 3.637], [11.677, 7.699, 8.741], [2.157, 11.619, 3.356], [11.538, 10.848, 10.108], [3.336, 10.036, 11.026], [0.409, 13.527, 5.781]], "Se": [[14.335, 10.248, 13.952], [10.796, 7.126, 10.902], [13.179, 2.665, 6.181], [5.639, 10.431, 2.281], [10.169, 11.973, 8.477], [6.973, 9.407, 5.804], [1.879, 0.602, 4.856], [1.185, 10.776, 10.423], [9.487, 4.327, 9.551], [4.745, 3.973, 5.451], [3.493, 8.054, 12.318], [8.787, 12.204, 3.727], [10.819, 9.322, 13.728], [4.404, 9.921, 8.883], [3.642, 7.804, 5.776], [6.491, 13.175, 8.937], [10.603, 1.873, 3.128], [11.761, 5.681, 3.93], [12.672, 10.156, 2.813], [8.924, 4.412, 5.793], [13.137, 9.557, 8.947], [7.916, 2.367, 1.032], [1.774, 7.03, 8.916], [14.271, 6.86, 11.876], [6.689, 2.516, 8.575], [9.109, 8.557, 2.673], [8.59, 12.155, 12.209], [12.219, 1.929, 9.715], [0.124, 13.945, 8.117], [0.718, 13.056, 2.087], [1.288, 11.335, 5.559]], "Te": [[4.448, 1.1, 11.283], [9.771, 5.941, 0.007], [1.559, 13.852, 13.204], [2.336, 9.236, 2.36], [7.15, 13.499, 0.214], [2.376, 5.017, 3.214], [1.164, 3.626, 13.884], [11.382, 3.912, 13.483], [3.727, 0.956, 0.839], [12.864, 5.52, 7.765], [13.705, 6.787, 1.129], [14.413, 2.176, 2.18], [1.2, 2.88, 10.033], [5.642, 0.454, 6.065], [12.56, 12.918, 11.25], [6.934, 4.671, 11.915], [4.569, 11.876, 12.371], [14.246, 7.79, 5.355], [5.999, 6.187, 8.487], [9.553, 0.853, 6.996], [8.971, 0.788, 11.423], [14.198, 1.221, 12.79], [5.532, 12.247, 5.845], [9.845, 8.189, 6.963], [7.563, 9.341, 10.139], [12.572, 13.674, 4.759], [6.352, 5.979, 2.439], [6.918, 8.591, 14.123], [2.655, 13.572, 8.579], [6.957, 1.494, 3.48], [11.474, 13.258, 0.682], [2.826, 3.407, 7.86], [1.787, 6.202, 0.688], [4.898, 4.47, 13.706]]}}, "run_times": ["melt and quench on a learned NEP in LAMMPS, and an anneal on PET-MAD-S 1.6, 6 runs (100 atoms): 1,014 to 1,072 s each on 4 vCPUs (AMD EPYC).", "r²SCAN+rVV10 relaxation in VASP, 6 runs (100 atoms): 699 to 2,042 s each on 16 vCPUs (AMD EPYC, Intel Xeon).", "r²SCAN response to a field in VASP, 4 runs (100 atoms): 1,684 to 3,428 s each on 16 vCPUs (AMD EPYC, Intel Xeon).", "r²SCAN+rVV10 force constants in VASP, 4 runs (100 atoms): 414 to 734 s each on 16 vCPUs (AMD EPYC, Intel Xeon).", "r²SCAN+rVV10 elastic constants in VASP, 6 runs (100 atoms): 701 to 1,218 s each on 16 vCPUs (AMD EPYC, Intel Xeon).", "HSE06 levels in VASP, 4 runs (100 atoms): 153 to 242 s each on 16 vCPUs (AMD EPYC, Intel Xeon).", "r²SCAN optical spectrum in VASP, 4 runs (100 atoms): 599 to 816 s each on 16 vCPUs (AMD EPYC)."]}